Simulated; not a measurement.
{"formula": "Ba2MgBiSb", "space_group": "Cmc2_1", "property": "quasiparticle band gap", "method": {"name": "G₀W₀ from r²SCAN, without phonons or spin–orbit coupling, but for the values that name the coupling", "program": "dft", "known_error": "In our tests on nine simple compounds of Tl, Pb or Bi, G₀W₀ from r²SCAN was 0.3 eV too wide on average with spin–orbit coupling."}, "notes": ["For the gap with spin–orbit coupling, each band edge is moved as the coupling moves it in r²SCAN.", "The DFT code gives the quasiparticle levels, and our own scripts extrapolate them in plane waves and k-points and interpolate them onto a denser mesh of k-points.", "Coordinates of k are in the reciprocal axes of the conventional cell.", "The remaining notes are on the crystal's structure and ground state.", "The ground state's two gaps alone don't show whether spin–orbit coupling has inverted the bands."], "caution": "Some of these results are doubtful; see the notes after them.", "values": {"band_gap_eV": 1.49, "gap_type": "indirect, but nearly direct", "valence_top_at": "Γ", "conduction_bottom_at": "zone-boundary point k = (0, 1, 0)", "least_direct_gap_eV": 1.53, "least_direct_gap_at": "Γ", "numerical_error_eV": 0.06, "quasiparticle_weight_at_valence_top": 0.76, "quasiparticle_weight_at_conduction_bottom": 0.77, "gap_between_the_same_states_in_r²SCAN_eV": 1.02, "gap_between_the_same_states_with_bare_exchange_eV": 5.4, "band_gap_with_spin_orbit_eV": 1.19, "least_direct_gap_with_spin_orbit_eV": 1.23}, "structure": {"cell": {"a": 4.957, "b": 18.597, "c": 8.423}, "sites": [["Ba", "4a", 0, 0.033, 0], ["Ba", "4a", 0, 0.2022, 0.3171], ["Mg", "4a", 0, 0.4085, 0.145], ["Bi", "4a", 0, 0.1693, 0.7258], ["Sb", "4a", 0, 0.44, 0.7946]], "relaxed_in": "r²SCAN+rVV10", "starting_structure": "a calculated one from the Open Quantum Materials Database"}, "ground_state": {"method": "r²SCAN+rVV10", "program": "dft", "energy_above_hull_meV_per_atom": 5, "band_gap_eV": 0.99, "band_gap_with_spin_orbit_eV": 0.69, "magnetic_order": "none"}, "notes_on_the_results": {"notes": ["G₀W₀ starts from r²SCAN without rVV10, whose gap on this structure is 1.02 eV.", "Other k-points, in another valley or along a flat band, lie so near an edge in energy that whether the gap is direct is too close to tell. Taken at face value, the conduction band is 0.04 eV higher at Γ than at the zone-boundary point k = (0, 1, 0).", "On 48 k-points, with the screening and the empty bands cut off at 100 eV, G₀W₀'s gap is an unconverged 1.36 eV. Extrapolating the mesh, from 12 and 48 points, changes that by +0.02 eV. Extrapolating the basis, by runs with harder PAW files and cutoffs of up to 260 eV on a coarser mesh, and by a remainder that is fitted to higher cutoffs in small cells, changes it by +0.11 eV. The numerical error is about ±0.06 eV, mostly from the basis."]}, "run_times": {"this_property": ["G₀W₀@r²SCAN quasiparticle energies with their ground state, 3 runs (10 atoms): from 42 s (4 k-points, 942 bands, 100 eV screening cutoff) to 3.6 min (12 k-points, 942 bands, 100 eV screening cutoff) on 4 vCPUs (Intel Xeon), summing to 6.1 min.", "G₀W₀@r²SCAN quasiparticle energies with their ground state, 2 runs (10 atoms): 2.1 min (4 k-points, 3,770 bands, 260 eV screening cutoff) and 2.4 min (48 k-points, 942 bands, 100 eV screening cutoff) on 60 vCPUs (Intel Xeon).", "G₀W₀@r²SCAN quasiparticle energies with their ground state (10 atoms, 4 k-points, 1,943 bands, 165 eV screening cutoff): 59 s on 16 vCPUs (Intel Xeon).", "r²SCAN+rVV10 single point with band energies (10 atoms, 60 k-points, bands at 11 k-points): 37 s on 4 vCPUs (Intel Xeon).", "r²SCAN single point, 2 runs (10 atoms): 15 s (24 k-points) and 37 s (144 k-points) on 4 vCPUs (AMD EPYC).", "r²SCAN single point with band energies, 2 runs (10 atoms, 24 k-points): 18 s (bands at 9 k-points) and 37 s (bands at 47 k-points) on 4 vCPUs (AMD EPYC).", "r²SCAN+SOC single point with band energies (10 atoms, 24 k-points, with a search for the band edges over many further k-points): 13 s on 16 vCPUs (AMD EPYC).", "Together these used 5.4 vCPU-hours."]}}